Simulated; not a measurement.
{"formula": "Rb2AgAsS4", "space_group": "P-1", "property": "electric field gradients and quadrupole couplings", "method": {"name": "r²SCAN+rVV10", "program": "dft", "known_error": "In our tests on 74 crystals, 83 quadrupole couplings of various elements lay typically 10% from the measured ones, and within 25% four times in five, though small ones can be far off."}, "notes": ["The gradients are for atoms at rest. Vzz is the tensor's principal value of largest size. A coupling is the size of eQVzz/h, for the isotope's tabulated quadrupole moment Q (Stone, IAEA, INDC(NDS)-0833, 2021). A site's number counts its element's sites in the structure's order.", "The remaining notes are on the crystal's structure and ground state.", "r²SCAN+rVV10 puts Cu's and Ag's filled d levels too high, so such a compound's gap is typically 0.6 to 1.1 eV too narrow, and can close."], "values": {"sites": {"Rb1": {"Vzz_1e21_V_per_m2": 4.02, "asymmetry": 0.58, "isotope": "87Rb", "quadrupole_coupling_size_MHz": 13.0, "highest_NQR_line_MHz": 6.84}, "Rb2": {"Vzz_1e21_V_per_m2": 4.58, "asymmetry": 0.52, "isotope": "87Rb", "quadrupole_coupling_size_MHz": 14.8, "highest_NQR_line_MHz": 7.71}, "Ag": {"Vzz_1e21_V_per_m2": 11.4, "asymmetry": 0.27}, "As": {"Vzz_1e21_V_per_m2": -2.37, "asymmetry": 0.7, "Vzz_axis": "at 12° to its shortest bond (to S)", "isotope": "75As", "quadrupole_coupling_size_MHz": 17.8, "highest_NQR_line_MHz": 9.62}, "S1": {"Vzz_1e21_V_per_m2": 20.0, "asymmetry": 0.28, "isotope": "33S", "quadrupole_coupling_size_MHz": 33.6, "highest_NQR_line_MHz": 17.0}, "S2": {"Vzz_1e21_V_per_m2": 22.5, "asymmetry": 0.04, "isotope": "33S", "quadrupole_coupling_size_MHz": 37.8, "highest_NQR_line_MHz": 18.9}, "S3": {"Vzz_1e21_V_per_m2": 19.8, "asymmetry": 0.2, "isotope": "33S", "quadrupole_coupling_size_MHz": 33.2, "highest_NQR_line_MHz": 16.7}, "S4": {"Vzz_1e21_V_per_m2": 20.6, "asymmetry": 0.36, "isotope": "33S", "quadrupole_coupling_size_MHz": 34.6, "highest_NQR_line_MHz": 17.7}}}, "structure": {"cell": {"a": 6.708, "b": 6.953, "c": 10.945, "alpha": 94.98, "beta": 108.74, "gamma": 111.09}, "sites": [["Rb", "2i", 0.0578, 0.0174, 0.306], ["Rb", "2i", 0.3472, 0.7324, 0.1023], ["Ag", "2i", 0.3017, 0.5985, 0.4159], ["As", "2i", 0.3629, 0.6442, 0.7357], ["S", "2i", 0.055, 0.5637, 0.785], ["S", "2i", 0.3295, 0.224, 0.086], ["S", "2i", 0.3311, 0.3549, 0.6188], ["S", "2i", 0.3759, 0.877, 0.614]], "relaxed_in": "r²SCAN+rVV10", "starting_structure": "a calculated one from the Open Quantum Materials Database"}, "ground_state": {"method": "r²SCAN+rVV10", "program": "dft", "energy_above_hull_meV_per_atom": 0, "magnetic_order": "none"}, "notes_on_the_results": {"notes": ["By Löwdin's projections, As's p orbital along the axis of Vzz holds 0.92 electrons, and the two across it 0.92 each on average. These counts move charge from anions to cations, so they compare only between sites with like neighbours, and to about 0.03 electron. In our tests an imbalance of under 0.2 electron followed the gradient poorly."]}, "run_times": {"this_property": ["r²SCAN+rVV10 single point with electric field gradients (16 atoms, 90 k-points): 15 s on 16 vCPUs (AMD EPYC).", "r²SCAN+rVV10 single point (16 atoms, 90 k-points): 19 s on 16 vCPUs (AMD EPYC).", "Together these used 9.1 vCPU-minutes."]}}